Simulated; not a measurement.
{"formula": "Cu5IrCl12", "space_group": "C2/m", "property": "Bader charges", "method": {"name": "r²SCAN+U+rVV10 (U = 3 eV on Cu), with Bader's analysis of the density", "program": "our DFT code", "known_error": "In our tests on over 100 crystals, our DFT code's and VASP's mean charges of an element differed by 0.01 e in the median, and by about 0.3 e at most, in perchlorates, where our DFT code's match a calculation with all the electrons."}, "notes": ["Sites are numbered by element in the order of the structure's list, and are given only where an element's atoms differ by 0.05 e or more.", "A Bader charge is not an oxidation state: in a salt it's usually smaller, and in an alloy it also counts how the atoms share the space.", "Our own script averages the atoms' charges, and gives any maximum of the density on a bond between two like atoms of a non-metal or metalloid to those atoms.", "Electrons between the atoms, as in an electride, count as an atom's unless the density has a maximum there.", "The values leave out spin–orbit coupling.", "The remaining notes are on the crystal's structure and ground state.", "r²SCAN+U+rVV10 can choose the wrong magnetic order, or give one to a crystal that really has none."], "caution": "The crystal's structure or ground state is in some doubt; see the notes after the results.", "values": {"mean_charges_e": {"Cu": 0.94, "Ir": 1.07, "Cl": -0.48}, "charges_of_unlike_sites_e": {"Cu1": 1.01, "Cu2": 1.0, "Cu3": 0.84, "Cl1": -0.43, "Cl2": -0.52, "Cl3": -0.45, "Cl4": -0.51}, "mean_basin_volumes_Å3": {"Cu": 11.1, "Ir": 14.5, "Cl": 25.2}}, "structure": {"cell": {"a": 6.468, "b": 10.115, "c": 11.681, "beta": 102.97}, "sites": [["Cu", "2a", 0, 0, 0], ["Cu", "4g", 0, 0.3332, 0], ["Cu", "4h", 0, 0.1671, 0.5], ["Ir", "2d", 0, 0.5, 0.5], ["Cl", "4i", 0.1455, 0, 0.3954], ["Cl", "4i", 0.3296, 0, 0.8807], ["Cl", "8j", 0.0885, 0.335, 0.3787], ["Cl", "8j", 0.1686, 0.1667, 0.1197]], "relaxed_in": "r²SCAN+U+rVV10 (U = 3 eV on Cu)", "starting_structure": "a calculated one from the Alexandria database"}, "ground_state": {"method": "r²SCAN+U+rVV10", "program": "our DFT code", "energy_above_hull_meV_per_atom": 10, "magnetic_order": "ferromagnetic", "kind_of_order_is_decided_in_this_method": false}, "notes_on_the_results": {"notes": ["The remaining notes are on the crystal's structure and ground state.", "The magnetic order is undecided, since the lowest states are too close to rank with confidence.", "The crystal comes out as a metal with its U, which suits insulators: a U favours moments, and an order of charges or orbitals that would open a gap can be missed."]}, "run_times": {"this_property": ["Our DFT code, r²SCAN+U+rVV10 single point with Bader charges (18 atoms, 256 k-points, spin-polarised): 2.2 min on 16 vCPUs (Intel Xeon)."]}}